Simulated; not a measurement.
{"material": "A free film of zinc blende (F-43m) AlN with (110) faces, 16 layers of cations thick, at its crystal's own lattice, bare", "series": ["A free film of zinc blende (F-43m) AlN with (110) faces, at its crystal's own lattice, bare. What changes is the thickness.", "A free film of a compound in the phase zinc blende (F-43m) with (110) faces, 16 layers of cations thick, at its crystal's own lattice, bare. What changes is the compound."], "method": "Plane-wave PAW DFT in VASP 6.6.1, with static nuclei and a 600 eV cutoff, on a neutral periodic film of Al16N16 with 14 Å of vacuum and a dipole correction. It was cut from the crystal's r²SCAN+rVV10 structure (indexed on a cell of 4.362, 4.362 and 4.362 Å at 90.0°, 90.0° and 90.0°), with a face of 3.085 × 4.362 Å at 90.0°. Energies are on a 4×2 k-mesh that is shifted off Γ. Levels are on a 4×4 one with Γ, which can miss a band's edge, and so are HSE06's energies, as differences from r²SCAN+rVV10's. One-shot HSE06 is HSE06's energy and levels on r²SCAN+rVV10's orbitals, without self-consistency. There is no vibrational energy, substrate or electrode. The learned potential PET-MAD, with an electrostatic term of ours, relaxed 129 arrangements of a face on 1 cut between the layers of cations, with the inside held, and then 10 whole films. With its steps, r²SCAN+rVV10 relaxed 1 structure. No larger cell was searched, and no other phase unless the film fell into it. Every atom was free, with no symmetry. The other functionals' values are single points on that structure and on its crystal's. By our own marks, a film keeps its phase if at most a twentieth of its middle layers' bonds break, as few are new, and as vectors they lie within 0.35 Å of the crystal's on average. A bond that moves by over 1.2 Å counts as broken.", "known_errors": ["r²SCAN+rVV10's bare surface energies, as means over Wulff shapes, against 17 measured on oxides, nearly all by calorimetry on powders: 28% off on average (our mark is 25%), and 7 are too large in size; the changes between them are 79% off (mark 50%), and 37 of 49 go the right way. This missed our marks. The measurements disagree too: monoclinic ZrO2 has 3.45 J/m² by its heat of solution (Radha et al., 2009), and 1.93 by that of adsorbing water (Drazin and Castro, 2015).", "r²SCAN+rVV10's shifts of the outer atoms, against 18 from diffraction on TiO2, Al2O3, MgO and ZnO: 64% off on average (our mark is 40%), and 12 are too large in size; 16 of 18 have the right sign. This missed our marks.", "The crystals' ionisation energies in HSE06, one-shot or self-consistent, against 9 from photoemission on oxides and GaN: 7% off on average (our mark is 10%), and 3 are too large in size; the changes between them are 71% off (mark 50%), and 24 of 27 go the right way. This missed our marks.", "A search with twice the effort, from another seed, found a lower form, by over 0.02 J/m², in 0 of 40 bare films that keep their phase. The largest gain was 0.00 J/m², or 0% of their mean surface energy.", "The records give the forms so found, but a film with no such start may have missed as much.", "In PBEsol, Quantum ESPRESSO's energies for each area differ from VASP's by 1.1% on average, in 82 of our bare films.", "On average over the 39 of our bare AlN films that had both, one-shot HSE06 differs from self-consistent HSE06 by 0.2% in the energy for each area, +0.12 eV (+1.9%) in the ionisation energy and +0.01 eV (+0.3%) in the gap."], "thickness_at_the_crystal's_density_nm": 2.47, "r²SCAN+rVV10_phase": "Of the 32 bonds that its middle has as cut, it has broken 0, and it has made 0 new. As vectors they lie 0.00 Å from the crystal's. The coordination there is 4.0. So it keeps its phase.", "energies": {"about": "The film's energy over that of its crystal, for the area of its two faces, so it's their mean.", "surface_energy_J_per_m2": {"r²SCAN+rVV10": 2.749, "r²SCAN": 2.547, "PBEsol": 2.458, "LDA": 2.593, "one-shot HSE06": 2.46, "spread_as_percent_of_the_main_value": 11}, "the_compound's_usual_phase": "wurtzite (P6₃mc)", "the_film's_energy_over_that_phase's_crystal_meV_per_cation": {"r²SCAN+rVV10": 336.3, "r²SCAN": 315.5, "PBEsol": 302.8, "LDA": 317.6, "one-shot HSE06": 309.6}, "its_own_crystal's_part_of_that_meV_per_cation": {"r²SCAN+rVV10": 47.6, "r²SCAN": 48.1, "PBEsol": 44.7, "LDA": 45.3, "one-shot HSE06": 51.4}}, "r²SCAN+rVV10_stress": {"about": "The film's stress beyond its crystal's, as the mean of its two faces. It's positive where a face would shrink, and x is along the cell's first axis.", "surface_stress_N_per_m": {"xx": -1.86, "yy": 0.14, "xy": 0.01}}, "levels_eV": {"the_top's_vacuum_over_the_bottom's": {"r²SCAN+rVV10": 0.0, "r²SCAN": 0.01, "PBEsol": 0.0, "LDA": 0.0}, "about_the_edges": "Against the vacuum beside each face. The film's own edges are its last filled and first empty levels, wherever in the film they lie. The crystal's edges are those of the bulk, placed by the mean potential at the middle layers' cations, so they leave out surface states and confinement.", "the_film's_own_edges": {"r²SCAN+rVV10": {"top": {"ionisation_energy": 5.87, "electron_affinity": 2.58}, "bottom": {"ionisation_energy": 5.86, "electron_affinity": 2.58}, "gap": 3.28}, "one-shot HSE06": {"top": {"ionisation_energy": 6.49, "electron_affinity": 2.49}, "bottom": {"ionisation_energy": 6.49, "electron_affinity": 2.49}, "gap": 4.0}}, "the_crystal's_edges": {"r²SCAN+rVV10": {"top": {"ionisation_energy": 6.44, "electron_affinity": 2.55}, "bottom": {"ionisation_energy": 6.44, "electron_affinity": 2.55}, "gap": 3.89}, "one-shot HSE06": {"top": {"ionisation_energy": 7.01, "electron_affinity": 2.54}, "bottom": {"ionisation_energy": 7.01, "electron_affinity": 2.54}, "gap": 4.47}}}, "r²SCAN+rVV10_structure": {"about": "Coordinations are Hoppe's effective ones, with their weighted bond lengths. An anion's charge is Bader's, with its hydrogens'. A face's anions are those down to 1.2 Å under its outer layer of cations.", "space_group_within_0.05_A": "Pmn2_1", "its_cut_leaves_two_like_faces": true, "the_crystal": {"coordination": 4.0, "bond_A": 1.889, "bader_charge_e": 2.41, "anions": ["1 N on 4 cations at 1.89 Å, -2.41 e"]}, "layers_of_cations_from_the_top": {"coordination": [3.0, 4.0, 4.0, 4.0, 4.0, 4.0, 4.0, 4.0, 4.0, 4.0, 4.0, 4.0, 4.0, 4.0, 4.0, 3.0], "bond_A": [1.801, 1.885, 1.894, 1.889, 1.889, 1.889, 1.889, 1.889, 1.889, 1.889, 1.889, 1.889, 1.889, 1.894, 1.885, 1.801], "bader_charge_e": [2.35, 2.41, 2.4, 2.41, 2.41, 2.41, 2.41, 2.41, 2.41, 2.41, 2.41, 2.41, 2.41, 2.4, 2.41, 2.35]}, "spacings_between_them_A": [1.303, 1.603, 1.526, 1.548, 1.541, 1.543, 1.542, 1.543, 1.542, 1.543, 1.541, 1.548, 1.526, 1.603, 1.303], "their_changes_from_the_crystal's_percent": [-15.5, 3.9, -1.0, 0.4, -0.1, 0.0, 0.0, 0.0, 0.0, 0.0, -0.1, 0.4, -1.0, 3.9, -15.5], "each_face's_anions_and_any_foreign_ones_inside": {"top": ["1 N on 3 cations at 1.81 Å, -2.34 e"], "bottom": ["1 N on 3 cations at 1.81 Å, -2.34 e"]}, "cell_A": [[3.085, 0.0, 0.0], [0.0, 4.362, 0.0], [0.0, 0.0, 37.1]], "fractional_positions": {"N": "0.0016 0.2598 0.8114; 0.5016 0.7536 0.7705; 0.0016 0.2493 0.7288; 0.5016 0.7508 0.6871; 0.0016 0.2504 0.6455; 0.5016 0.7505 0.6039; 0.0015 0.2504 0.5624; 0.5015 0.7504 0.5208; 0.0015 0.2504 0.4792; 0.5014 0.7504 0.4376; 0.0014 0.2505 0.3961; 0.5014 0.7505 0.3545; 0.0013 0.2508 0.3129; 0.5013 0.7494 0.2712; 0.0013 0.2537 0.2295; 0.5013 0.7599 0.1886", "Al": "0.5016 0.4590 0.8067; 0.0016 0.0000 0.7716; 0.5016 0.4999 0.7283; 0.0016 0.0009 0.6872; 0.5016 0.5004 0.6455; 0.0016 0.0005 0.6039; 0.5015 0.5005 0.5624; 0.0015 0.0005 0.5208; 0.5015 0.5005 0.4792; 0.0014 0.0005 0.4376; 0.5014 0.5005 0.3960; 0.0014 0.0004 0.3545; 0.5013 0.5010 0.3128; 0.0013 0.0000 0.2717; 0.5013 0.5001 0.2284; 0.0013 0.9591 0.1933"}}, "run_times": ["a crystal's r²SCAN+rVV10 relaxation in VASP, with steps from PET-MAD, 2 runs (2 to 4 atoms): 86 to 162 s each on 8 vCPUs (AMD EPYC).", "a search of the faces with the learned potential PET-MAD, 2 runs (32 atoms): 72 to 96 s each on 16 vCPUs (AMD EPYC, Intel Xeon).", "a film's r²SCAN+rVV10 relaxation in VASP, with steps from PET-MAD (32 atoms): 306 s on 16 vCPUs (AMD EPYC).", "a film's single points in VASP, in r²SCAN+rVV10, r²SCAN, PBEsol and the LDA, with Bader's charges by critic2 (32 atoms): 297 s on 16 vCPUs (AMD EPYC).", "a film's one-shot HSE06 single point in VASP, after one in r²SCAN+rVV10 (32 atoms): 298 s on 16 vCPUs (AMD EPYC).", "a crystal's single points in VASP, in r²SCAN+rVV10, r²SCAN, PBEsol and the LDA, with Bader's charges by critic2, 3 runs (2 to 4 atoms): 71 to 229 s each on 8 vCPUs (AMD EPYC, Intel Xeon).", "a crystal's one-shot HSE06 single point in VASP, after one in r²SCAN+rVV10, 3 runs (2 to 4 atoms): 40 to 73 s each on 8 vCPUs (AMD EPYC)."]}